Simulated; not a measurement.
{"title": "A matched pair for the selective deposition of Mo: MoCl₅, with Si(nPr)(OMe)₃ as the inhibitor, on Mo(110) and on Ta₂O₅", "precursor": "MoCl₅ [molybdenum pentachloride]", "inhibitor": "Si(nPr)(OMe)₃ [trimethoxy(propyl)silane]", "co-reactant": "H₂ [hydrogen]", "series": ["Selective deposition: MoCl₅ [molybdenum pentachloride], after each inhibitor, on two surfaces. The first is bare Mo(110), and the second is amorphous Ta₂O₅ with 4.7 OH per nm²", "Selective deposition: MoCl₅ [molybdenum pentachloride], after Si(nPr)(OMe)₃ [trimethoxy(propyl)silane], on two surfaces. The first is bare Mo(110), and the second is each member in turn"], "method": "Plane-wave PAW DFT, on periodic slabs. Learned potentials quenched any glass and proposed the poses and paths, and r²SCAN+rVV10 refined the lowest, so it gives the structures, bond lengths and charges. The other functionals' energies are single points on those structures, with hybrids only where the slab has a gap. A lower pose or path may exist, and only a few sorts of first reaction were searched. On a layer those were up to three sorts at what is left of the surface, and one attack on the inhibitor.", "known_errors": "Such calculations failed our test of whether they predict a measured selectivity. A kinetic rule, which we fixed beforehand, turned their energies into a call of growth on one surface, on the other, or with no selectivity. It was right for 22 of 50 published cases (44%), where always saying “no selectivity” is right for 25. Of the 25 selective cases it got 6 and had 3 backwards, and it called 9 of the other 25 selective. Where all the functionals agreed it was right for 19 of 38. On 24 further cases it got 11, as does that same guess. This tests the slabs, the energies and that rule together, and says nothing of any one energy's accuracy. The simpler comparisons of rates that are given here weren't tested themselves, and neither they nor the methods' agreement should be read as a forecast of whether or where a film grows. Each surface is one small, ideal patch, which is taken to stay as it is. A rate is that of the most reactive site that was found, however scarce, so a face with few such sites can seem as reactive as one with many. Steps, grain boundaries, dirt, later reactions, the precursor's decomposition in the gas and the growth of nuclei are left out, so a ratio of first steps' rates isn't a film's selectivity. This method's transition states missed our check against measurements: r²SCAN+rVV10 put 18 of 19, mostly of small molecules on silicon and metals, lower against the gas than experiments do, and was off by 0.38 eV on average (76% of their mean size, or 3.7 decades in a rate at 250 °C), and rev-vdW-DF2 by 0.30 eV (59%). A second check judged r²SCAN+rVV10's mean errors by pass marks that we fixed beforehand. Its measurements are mostly of small molecules, and its desorptions mostly of weakly bound ones, near 200 K. The 55 free-energy barriers to desorption from metals were 22% off, mostly too high, which passes, but is no better than guessing one value for all (rev-vdW-DF2 was 30% off, mostly too low, and misses). Without Au and Ag r²SCAN+rVV10's error is 32%, which would miss. The 31 on bare oxides and graphite were 18% off, which passes (rev-vdW-DF2 was 29% off, and misses). The 20 prefactors of desorption were 1.5 decades off, mostly too high, which only just passes, but is no better than guessing one value for all. The 16 free-energy barriers to a first reaction on metals were 26% off, mostly too low, which misses (rev-vdW-DF2 was 26% off, mostly too low, and misses). The 14 free-energy barriers to a layer's decomposition on metals were 51% off, mostly too high, which misses, and is no better than guessing one value for all (rev-vdW-DF2 was 50% off, and misses). The worst was four times too high, in a perfect layer that left its fragments no free site, and 3 more layers gave no value. The 10 chances that a precursor reacts at a collision were 4.2 decades off, too high in 8, which misses, and is no better than guessing one value for all (rev-vdW-DF2 was 4.0 decades off, too high in 8, and misses). About half of those references are our estimates from the dose that saturates a face, whereas the calculation is for its best site. The 12 chances that H₂ or CH₄ reacts at a collision with a metal were 1.6 decades off, too high in 12, which passes (rev-vdW-DF2 was 1.0 decades off, too high in 10, and passes). The 43 full layers' densities were 27% off, which misses. On metals the outcome was right for 42 of 43 molecules that react on heating, and 18 of 27 that leave whole, which misses. Another 5 of its slowest cases hadn't ended. No rate was checked for a precursor of Mo, Ru or Hf, on a native oxide, or for any precursor on a layer. The Ta₂O₅ slab isn't in its lowest form. The values here count from the slab as it was prepared, unless they say otherwise.", "definitions": "Energies are electronic ones, in eV, with no zero-point term. A binding energy, a top and a reaction energy count from the surface and the molecule apart, and are negative where they lie lower. A reaction's top is its highest saddle, or what stands in for one, and its products may lie higher still. Its barrier is that top above the whole molecule's bound state, as it's given. No barrier was searched between that state and the gas or a path's start, so the desorption barrier is taken as the binding's size. A reaction's values are those of the site where its path was followed, and its product may lie lower at another. A table of the fastest reaction's rates takes each method's own fastest at each temperature. But on a layer each reaction's way in from the gas was followed too, and gives the top where it's the harder step. A layer's loss counts from the intact layer, with any co-reactant apart. It's that of one of the better-held molecules, so a weaker one may go sooner, and the last ones later. A method that has no value for it is given r²SCAN+rVV10's in the fates. Those and the uptakes are a freshly dosed layer's, before any co-reactant. A star marks what is bound to the surface, and ·H a molecule or ligand that has taken up a hydrogen.", "rates": {"about": "Rates are by transition-state theory, from each named method's energies on r²SCAN+rVV10's structures, with a value for each temperature. The spread is the range of the methods' logarithms. rev-vdW-DF2 and optB88-vdW are close kin, so their agreement shows little. Gases are ideal, with their translation, rigid rotation, symmetry number and spin. Calculated vibrations are r²SCAN+rVV10's harmonic ones, of the whole molecule and of the surface's light atoms that it engages. A small imaginary one counts as real, and any under 50 cm⁻¹ is raised to that. Vibrations from the clean face are r²SCAN+rVV10's harmonic ones for the same sort of state without the inhibitor, so they leave out any entropy that crowding takes. Estimated vibrations come from a rule of ours, which turns a gas's rigid motions into soft vibrations and is fitted to calculated ones, so their prefactors are only typical ones. On 919 calculated states, most of them outside that fit, it misses the free energy's thermal part by 12% on average (about 13-fold in a rate at 280 °C), and by far more with bulky ligands, so it's shifted to match a like calculated state where there is one. Every site is taken to cover 0.2 nm², to match the calculated one, to ignore its neighbours and to trap each molecule that strikes it while it's empty. Desorption follows from that by detailed balance. “At once” marks a constant over kT/h, about 10¹³ s⁻¹, where this theory fails and no spread is given. A reaction's rate is how fast an unreacted site is converted for good, if that were its only reaction. A product can fall back until its by-product leaves, or until a further step uses it up, which is assumed to take a second. Only the time that a site spends unreacted is counted, so a rate can exceed that step's. A reaction with no barrier, whose product lies below the bound molecule, is taken straight from the gas, with no wait as that molecule, so its rate is an upper limit. A layer's group that leaves as a molecule counts as lost only once it's in the gas. An H atom that splits off an arriving molecule on a metal is assumed not to return. The rate includes the wait for a molecule, so it can't exceed the collisions, and methods that all reach that limit may still differ on the barrier. Tunnelling, other conformers and a weakly bound molecule's free gliding are left out, so the spread isn't the whole error. These are single steps on an ideal face, and not rates of growth.", "celsius": [250, 400, 550], "pressures_Pa": {"precursor": 10, "inhibitor": 100, "co-reactant": 100}}, "surfaces": {"Mo(110)": {"is": "bare Mo(110)", "work_function_eV": {"r²SCAN+rVV10": 4.74}}, "Ta₂O₅": {"is": "amorphous Ta₂O₅ with 4.7 OH per nm²", "note": "This is one patch of 1.3 nm² of one glass, whose sites differ from each other and from other patches'.", "slab's_band_edges_from_the_vacuum_eV": {"r²SCAN+rVV10": {"highest_filled": -6.63, "lowest_empty": -2.87}, "HSE06-D3(BJ)": {"highest_filled": -7.41, "lowest_empty": -2.54}}}}, "precursor_on_the_clean_surfaces": {"Mo(110)": {"cell": "1.12 nm², 64 atoms before the gas, 3×3 k-points and 510 eV", "doubts": ["Some of these results are doubtful; see the notes after them."], "whole_molecule": {"held_by": "4 bonds between its Mo and the face's Mo and 8 bonds between its Cl and the face's Mo", "shortest_distances_Å": {"its Mo to the face's Mo": 2.58, "its Cl to the face's Mo": 2.41}, "its_most_stretched_bond": "Mo–Cl, by 16%", "bader_charge_of_the_bound_molecule_e": -1.8, "binding_energy_eV": {"r²SCAN+rVV10": -6.78, "rev-vdW-DF2": -6.31, "optB88-vdW": -6.23, "spread": "0.55 eV (8%)"}, "vibrations": "calculated"}, "fastest_reaction_by_r²SCAN+rVV10_at_400_C": {"equation": "MoCl₅ → MoCl₄* + Cl*", "doubts": ["Some of these results are doubtful; see the notes after them."], "sort": "scission of its Mo–Cl bond", "bader_charge_of_the_gas's_atoms_at_its_end_e": -2.19, "reaction_energy_eV": {"r²SCAN+rVV10": -7.56, "rev-vdW-DF2": -6.98, "optB88-vdW": -6.85, "spread": "0.71 eV (9%)"}, "vibrations": "calculated", "notes_on_the_results": {"doubts": ["No barrier was found on the path to its product, so its rate is an upper limit."]}}, "log10_rate_of_the_fastest_reaction_per_site_per_second": {"r²SCAN+rVV10": [4.1, 4.1, 4.0], "rev-vdW-DF2": [4.1, 4.1, 4.0], "optB88-vdW": [4.1, 4.1, 4.0], "spread": [0.0, 0.0, 0.0]}, "notes_on_the_results": {"doubts": ["The search for poses also met a reacted state (MoCl₅ → MoCl₃* + Cl* + Cl*) at about -7.7 eV in r²SCAN+rVV10, below the bound molecule and every product on the surface that is given. No path to it is given, so the molecule may be held more firmly than these values and rates suggest."]}}}, "inhibitor_on_the_clean_surfaces": {"Mo(110)": {"cell": "1.12 nm², 64 atoms before the gas, 3×3 k-points and 540 eV", "doubts": ["Some of these results are doubtful; see the notes after them."], "whole_molecule": {"held_by": "2 bonds between its Si and the face's Mo and 4 bonds between its O and the face's Mo", "shortest_distances_Å": {"its Si to the face's Mo": 2.6, "its O to the face's Mo": 2.15}, "its_most_stretched_bond": "Si–O, by 22%", "bader_charge_of_the_bound_molecule_e": -0.93, "binding_energy_eV": {"r²SCAN+rVV10": -2.03, "rev-vdW-DF2": -1.76, "optB88-vdW": -1.78, "spread": "0.27 eV (13%)"}, "vibrations": "calculated", "desorption": {"log10_prefactor_per_second_at_400_C": 21.2, "log10_rate_constant_per_second": {"r²SCAN+rVV10": [2.4, 6.6, 9.3], "rev-vdW-DF2": [5.0, 8.6, 10.9], "optB88-vdW": [4.8, 8.5, 10.8], "spread": [2.6, 2.0, 1.6]}}}, "fastest_reaction_by_r²SCAN+rVV10_at_400_C": {"equation": "Si(nPr)(OMe)₃ → SiC₅H₁₃O₂* + CH₂O* + H*, in which further bonds part too", "doubts": ["Some of these results are doubtful; see the notes after them."], "sort": "scission of one of its C–H bonds", "lengths_at_its_top_Å": {"C–H, parting": 1.49}, "bader_charge_of_the_gas's_atoms_at_its_end_e": -1.97, "barrier_eV": {"r²SCAN+rVV10": 0.44, "rev-vdW-DF2": 0.41, "optB88-vdW": 0.47, "spread": "0.06 eV (14%)"}, "top_eV": {"r²SCAN+rVV10": -1.59, "rev-vdW-DF2": -1.36, "optB88-vdW": -1.31, "spread": "0.28 eV (18%)"}, "reaction_energy_eV": {"r²SCAN+rVV10": -3.41, "rev-vdW-DF2": -3.03, "optB88-vdW": -2.95, "spread": "0.46 eV (13%)"}, "vibrations": "calculated and estimated", "log10_prefactor_per_second_at_400_C": 13.3, "notes_on_the_results": {"doubts": ["Bonds other than its own changed too, and the energies include that.", "Its reaction energy is that of a lower form of the product, to which no way was calculated."]}}, "log10_rate_of_the_fastest_reaction_per_site_per_second": {"r²SCAN+rVV10": [5.3, 5.2, 5.2], "rev-vdW-DF2": [5.3, 5.2, 5.0], "optB88-vdW": [5.3, 5.2, 4.9], "spread": [0.0, 0.0, 0.3]}, "other_reactions": [{"equation": "Si(nPr)(OMe)₃ → Si(nPr)(OMe)₂* + OMe*", "doubts": ["Some of these results are doubtful; see the notes after them."], "r²SCAN+rVV10": {"top_eV": -2.22, "reaction_energy_eV": -3.01}, "notes_on_the_results": {"doubts": ["Another proposed path, which might be lower, came to nothing in DFT.", "Its reaction energy is that of a lower form of the product, to which no way was calculated."]}}], "notes_on_the_results": {"doubts": ["The bound molecule has a bond far longer than in the gas (Si–O, by 22%), so it's only loosely called whole."]}}}, "inhibitor_layers": {"Mo(110)": {"form": "a layer of SiC₅H₁₃O₂ and CH₂O from Si(nPr)(OMe)₃, held by Si–Mo and O–Mo bonds (Si(nPr)(OMe)₃ → SiC₅H₁₃O₂* + CH₂O* + ½ H₂)", "doubts": ["Some of these results are doubtful; see the notes after them."], "molecules_in_the_cell": 3, "molecules_per_nm2": 2.0, "height_Å": 6.0, "bonds_to_the_face_of_its_largest_fragment": {"Si–Mo": {"for_each_molecule": 1.0, "mean_Å": 2.5}, "O–Mo": {"for_each_molecule": 1.7, "mean_Å": 2.25}}, "share_of_the_face_hidden_from_above": 0.97, "widest_opening_from_above_Å": 0.8, "widest_opening_with_one_missing_Å": 4.0, "energy_of_adding_the_first_eV": {"r²SCAN+rVV10": -2.9, "rev-vdW-DF2": -2.66, "optB88-vdW": -2.62, "spread": "0.28 eV (10%)"}, "loss_by_heat": {"equation": "C₅H₁₃O₂Si* → C₃H₇* + C₂H₆O₂Si*", "doubts": ["Some of these results are doubtful; see the notes after them."], "top_eV": {"r²SCAN+rVV10": 0.88, "rev-vdW-DF2": 0.86, "optB88-vdW": 0.97, "spread": "0.11 eV (12%)"}, "reaction_energy_eV": {"r²SCAN+rVV10": 0.28, "rev-vdW-DF2": 0.32, "optB88-vdW": 0.47, "spread": "0.19 eV (68%)"}, "vibrations": "calculated and estimated", "log10_rate_of_crossing_its_top_per_molecule_per_second": {"r²SCAN+rVV10": [5.1, 6.9, 8.1], "rev-vdW-DF2": [5.3, 7.1, 8.2], "optB88-vdW": [4.3, 6.2, 7.5], "spread": [1.0, 0.9, 0.7]}, "notes_on_the_results": {"doubts": ["By r²SCAN+rVV10 at 400 °C its product mostly falls back, so its rate of crossing is an upper limit on its decomposing by this path.", "A stretch of its way has no located saddle, and a higher one may lie there.", "In C₅H₁₃O₂Si* → C₃H₇* + C₂H₆O₂Si* nothing was followed to the gas. Its products lie where the path ended, which may be far above their lowest places. So the molecule may decompose nearly as fast as it crosses that top.", "Its molecules also rest on the face by a fully bonded N, O or S. Scissions at that atom weren't searched, so the layer may go far sooner than this."]}}, "loss_by_H₂": {"equation": "C₅H₁₃O₂Si* + H₂ → C₅H₁₄O₂Si + H*", "doubts": ["An estimate of a top's vibrations is raised by 0.07 eV at 500 K, which is the median excess of the calculated ones in like losses.", "Some of these results are doubtful; see the notes after them."], "top_eV": {"r²SCAN+rVV10": 0.94, "rev-vdW-DF2": 0.93, "optB88-vdW": 0.92, "spread": "0.02 eV (2%)"}, "reaction_energy_with_the_by_product_in_the_gas_eV": {"r²SCAN+rVV10": 1.07, "rev-vdW-DF2": 1.0, "optB88-vdW": 1.25, "spread": "0.25 eV (23%)"}, "vibrations": "calculated and estimated", "log10_rate_per_molecule_per_second": {"r²SCAN+rVV10": [-6.3, -3.9, -2.4], "rev-vdW-DF2": [-6.1, -3.8, -2.3], "optB88-vdW": [-6.0, -3.7, -2.2], "spread": [0.3, 0.2, 0.2]}, "notes_on_the_results": {"doubts": ["Its top has no imaginary vibration among the atoms that were moved, so it's very flat, or needs more of the face to move.", "Its saddle is very loose, or another motion's.", "A path with a saddle 1.15 eV lower was passed over, for its poorer product or its other stages.", "The layer is crowded, in that its weakest molecule gains 1.0 eV less than a lone one in r²SCAN+rVV10. Any one molecule's loss can relieve that, so a fast loss may only thin the layer."]}}, "notes_on_the_results": {"doubts": ["A lone molecule's first product reacted further as DFT relaxed it, and the layer is of what it became. In a crowded layer that might not happen.", "The program warned of the cell with 4 molecules (density in vacuum)."]}}, "Ta₂O₅": {"form": "a layer of SiC₅H₁₃O₂ from Si(nPr)(OMe)₃, held by Si–O bonds, in place of some of the face's H (Si(nPr)(OMe)₃ + H* → SiC₅H₁₃O₂* + CH₄O)", "molecules_in_the_cell": 2, "molecules_per_nm2": 1.6, "height_Å": 3.6, "bonds_to_the_face": {"Si–O": {"for_each_molecule": 1.0, "mean_Å": 1.62}}, "hydrogen_bonds": {"the face's O–H to its O": {"for_each_molecule": 1.5, "mean_Å": 1.76}}, "share_of_the_face_hidden_from_above": 0.65, "widest_opening_from_above_Å": 4.7, "widest_opening_with_one_missing_Å": 7.3, "face's_protons_left_in_the_cell": {"O–H": 4}, "energy_of_adding_the_first_eV": {"r²SCAN+rVV10": -1.3, "rev-vdW-DF2": -1.21, "optB88-vdW": -1.46, "HSE06-D3(BJ)": -1.56, "ωB97M-V": -1.37, "spread": "0.35 eV (27%)"}, "loss_by_heat": {"equation": "C₅H₁₃O₃Si* + H* → C₅H₁₄O₃Si", "doubts": ["Some of these results are doubtful; see the notes after them."], "vibrations": "calculated", "log10_rate_per_molecule_per_second": {"r²SCAN+rVV10": [-1.2, 2.0, 3.9], "rev-vdW-DF2": [-0.8, 2.1, 3.9], "optB88-vdW": [-2.7, 1.9, 3.8], "HSE06-D3(BJ)": [-2.8, 0.7, 2.8], "ωB97M-V": [-2.3, 1.8, 3.7], "spread": [2.0, 1.4, 1.1]}, "notes_on_the_results": {"doubts": ["A stretch of its way has no located saddle, and a higher one may lie there.", "The layer is crowded, in that its weakest molecule gains 0.3 eV less than a lone one in r²SCAN+rVV10. Any one molecule's loss can relieve that, so a fast loss may only thin the layer."]}}, "loss_by_H₂": {"equation": "C₅H₁₃O₃Si* + H₂ → C₅H₁₄O₃Si + H*", "doubts": ["Some of these results are doubtful; see the notes after them."], "vibrations": "calculated and estimated", "log10_rate_per_molecule_per_second": {"r²SCAN+rVV10": [-17.6, -11.3, -7.8], "rev-vdW-DF2": [-16.0, -10.4, -7.6], "optB88-vdW": [-20.2, -13.3, -9.0], "HSE06-D3(BJ)": [-18.6, -12.1, -8.0], "ωB97M-V": [-17.6, -11.4, -8.0], "spread": [4.2, 2.9, 1.4]}, "notes_on_the_results": {"doubts": ["The layer is crowded, in that its weakest molecule gains 0.3 eV less than a lone one in r²SCAN+rVV10. Any one molecule's loss can relieve that, so a fast loss may only thin the layer."]}}}}, "precursor_on_a_full_layer": {"Mo(110)": {"note": "These take the layer as given, though r²SCAN+rVV10 doesn't show it to stay at 250 or 400 or 550 °C.", "cell": "1.54 nm², with 163 atoms in the slab and its layer, 2×2 k-points and a cutoff of 540 eV", "doubts": ["Some of these results are doubtful; see the notes after them."], "not_searched": ["No further reaction was searched, since in the learned potential the precursor reacts freely with the face itself."], "whole_molecule": {"held_by": "the charge that it has traded with the surface, with no bond or hydrogen bond, going by distances", "shortest_distances_Å": {"its Cl to an inhibitor's C": 3.07}, "height_of_its_Mo_above_the_undisturbed_layer's_highest_heavy_atom_Å": 1.0, "bader_charge_of_the_bound_molecule_e": -0.87, "binding_energy_eV": {"r²SCAN+rVV10": -2.21, "rev-vdW-DF2": -1.77, "optB88-vdW": -2.07, "spread": "0.44 eV (20%)"}, "vibrations": "estimated", "desorption": {"log10_prefactor_per_second_at_400_C": 16.8, "log10_rate_constant_per_second": {"r²SCAN+rVV10": [-3.1, 1.4, 4.2], "rev-vdW-DF2": [1.1, 4.7, 6.9], "optB88-vdW": [-1.7, 2.4, 5.0], "spread": [4.2, 3.3, 2.7]}}}, "fastest_reaction_by_r²SCAN+rVV10_at_400_C": {"equation": "MoCl₅ → MoCl₄* + Cl*", "doubts": ["Some of these results are doubtful; see the notes after them."], "sort": "scission of its Mo–Cl bond", "vibrations": "from the clean face and estimated", "notes_on_the_results": {"doubts": ["No barrier was found on the path to its product, so its rate is an upper limit.", "That nothing hinders its way from the gas is the learned potential's finding alone.", "The search moved inhibitors by up to 2.9 Å across the face, and the energies include that. No barrier to those moves was calculated, so the layer may block more than this shows."]}}, "log10_rate_of_the_fastest_reaction_per_site_per_second": {"r²SCAN+rVV10": [4.1, 4.1, 4.0], "rev-vdW-DF2": [4.1, 4.1, 4.0], "optB88-vdW": [4.1, 4.1, 4.0], "spread": [0.0, 0.0, 0.0]}, "notes_on_the_results": {"doubts": ["The bound precursor is partly or wholly an ion, with no bond to the face or the layer. Such ions repel, so this binding holds only for about one to a cell, and doesn't show that they would fill the sites. No hybrid checked that transfer of charge, which semilocal functionals tend to overstate."]}}, "Ta₂O₅": {"note": "These take the layer as given, though r²SCAN+rVV10 doesn't show it to stay at 400 or 550 °C.", "cell": "1.27 nm², with 142 atoms in the slab and its layer, 1×1 k-points and a cutoff of 540 eV", "doubts": ["Some of these results are doubtful; see the notes after them."], "whole_molecule": {"held_by": "bonding of its Mo to the face's O and bonding of its Cl to the face's Ta", "shortest_distances_Å": {"its Cl to the face's Ta": 2.67, "its Mo to the face's O": 2.08}, "height_of_its_Mo_above_the_undisturbed_layer's_highest_heavy_atom_Å": -2.2, "bader_charge_of_the_bound_molecule_e": -0.12, "binding_energy_eV": {"r²SCAN+rVV10": -1.19, "rev-vdW-DF2": -1.01, "optB88-vdW": -1.29, "HSE06-D3(BJ)": -1.3, "spread": "0.29 eV (24%)"}, "vibrations": "estimated", "desorption": {"log10_prefactor_per_second_at_400_C": 17.6, "log10_rate_constant_per_second": {"r²SCAN+rVV10": [6.5, 9.0, 10.5], "rev-vdW-DF2": [8.1, 10.3, 11.6], "optB88-vdW": [5.4, 8.2, 9.9], "HSE06-D3(BJ)": [5.4, 8.1, 9.8], "spread": [2.7, 2.2, 1.8]}}}, "fastest_reaction_by_r²SCAN+rVV10_at_400_C": {"equation": "O–H* + MoCl₅ → O–MoCl₄* + HCl", "sort": "exchange of its Cl with the face's O–H", "lengths_at_its_top_Å": {"O–H, parting": 1.26, "H–Cl, forming": 1.52, "Mo–O, forming": 1.92}, "vibrations": "calculated and estimated", "log10_prefactor_per_second_at_400_C": 13.2, "notes_on_the_results": {"doubts": ["In DFT its products didn't keep the equation's bonds while they lay together on the surface, so only their energy apart is given."]}}, "log10_rate_of_the_fastest_reaction_per_site_per_second": {"r²SCAN+rVV10": [-1.3, -1.1, -1.0], "rev-vdW-DF2": [-2.7, -2.2, -1.9], "optB88-vdW": [-0.1, -0.2, -0.2], "HSE06-D3(BJ)": [-0.7, -0.7, -0.6], "spread": [2.6, 2.0, 1.7]}, "other_reactions": [{"equation": "MoCl₅ → MoCl₄* + Cl*", "doubts": ["Some of these results are doubtful; see the notes after them."], "notes_on_the_results": {"doubts": ["Its top is a constrained structure, and no saddle.", "At 400 °C its product mostly falls back.", "No top was located before its product, and none is given. A constrained structure beyond that product stands in for one in its rates, which would be about the same without it."]}}, {"equation": "O–[C₅H₁₃O₂Si]* + MoCl₅ → O–MoCl₄* + [C₅H₁₃O₂Si]Cl, where the inhibitor's group is in square brackets", "doubts": ["Some of these results are doubtful; see the notes after them."], "notes_on_the_results": {"doubts": ["Its saddle wasn't followed down to the reactants and the products."]}}], "notes_on_the_results": {"doubts": ["D3's coefficients for Mo switch near these structures, by a step of about 0.09 eV for each such atom, so HSE06-D3(BJ)'s values are less sure."]}}}, "precursor_on_a_layer_with_one_molecule_missing": {"Mo(110)": {"note": "These take the layer as given, though r²SCAN+rVV10 doesn't show it to stay at 250 or 400 or 550 °C.", "cell": "1.54 nm², with 138 atoms in the slab and its layer, 2×2 k-points and a cutoff of 540 eV", "doubts": ["Some of these results are doubtful; see the notes after them."], "not_searched": ["No further reaction was searched, since in the learned potential the precursor reacts freely with the face itself."], "whole_molecule": {"held_by": "bonding of its Mo to the face's Mo and bonding of its Cl to the face's Mo", "shortest_distances_Å": {"its Mo to the face's Mo": 2.53}, "height_of_its_Mo_above_the_undisturbed_layer's_highest_heavy_atom_Å": -3.2, "bader_charge_of_the_bound_molecule_e": -2.09, "binding_energy_eV": {"r²SCAN+rVV10": -7.05, "rev-vdW-DF2": -6.55, "optB88-vdW": -6.53, "spread": "0.52 eV (7%)"}, "vibrations": "estimated", "desorption": {"log10_prefactor_per_second_at_400_C": 18.1, "log10_rate_constant_per_second": {"r²SCAN+rVV10": [-48.5, -33.7, -24.3], "rev-vdW-DF2": [-43.8, -30.0, -21.2], "optB88-vdW": [-43.6, -29.8, -21.1], "spread": [4.9, 3.9, 3.2]}}}, "fastest_reaction_by_r²SCAN+rVV10_at_400_C": {"equation": "MoCl₅ → its products* (Mo–Cl parted)", "doubts": ["Some of these results are doubtful; see the notes after them."], "sort": "the reaction of a pose as DFT relaxed it", "vibrations": "estimated", "notes_on_the_results": {"doubts": ["No barrier was found on the path to its product, so its rate is an upper limit.", "That nothing hinders its way from the gas is the learned potential's finding alone."]}}, "log10_rate_of_the_fastest_reaction_per_site_per_second": {"r²SCAN+rVV10": [4.1, 4.1, 4.0], "rev-vdW-DF2": [4.1, 4.1, 4.0], "optB88-vdW": [4.1, 4.1, 4.0], "spread": [0.0, 0.0, 0.0]}, "other_reactions": [{"equation": "MoCl₅ → MoCl₄* + Cl*", "notes_on_the_results": {"doubts": ["At 400 °C its product mostly falls back."]}}], "notes_on_the_results": {"doubts": ["The search took the layer to a lower form. Relaxed alone in r²SCAN+rVV10, it lies 0.23 eV lower for the bound precursor, and that energy counts from it. No barrier to the layer's change was calculated."]}}, "Ta₂O₅": {"note": "These take the layer as given, though r²SCAN+rVV10 doesn't show it to stay at 400 or 550 °C.", "cell": "1.27 nm², with 122 atoms in the slab and its layer, 1×1 k-points and a cutoff of 540 eV", "whole_molecule": {"held_by": "bonding of its Mo to the face's O and hydrogen bonding of its Cl to the face's H", "shortest_distances_Å": {"its Cl to the face's H": 2.07, "its Mo to the face's O": 2.12}, "height_of_its_Mo_above_the_undisturbed_layer's_highest_heavy_atom_Å": 1.4, "bader_charge_of_the_bound_molecule_e": -0.11, "binding_energy_eV": {"r²SCAN+rVV10": -1.4, "rev-vdW-DF2": -1.22, "optB88-vdW": -1.43, "HSE06-D3(BJ)": -1.54, "spread": "0.32 eV (23%)"}, "vibrations": "estimated", "desorption": {"log10_prefactor_per_second_at_400_C": 17.7, "log10_rate_constant_per_second": {"r²SCAN+rVV10": [4.2, 7.3, 9.2], "rev-vdW-DF2": [6.0, 8.6, 10.3], "optB88-vdW": [4.0, 7.1, 9.0], "HSE06-D3(BJ)": [2.9, 6.2, 8.3], "spread": [3.1, 2.4, 2.0]}}}, "fastest_reaction_by_r²SCAN+rVV10_at_400_C": {"equation": "O–H* + MoCl₅ → O–MoCl₄* + HCl", "sort": "exchange of its Cl with the face's O–H", "lengths_at_its_top_Å": {"O–H, parting": 1.25, "H–Cl, forming": 1.51, "Mo–O, forming": 1.87}, "desorption_barrier_of_the_by_product_eV": {"r²SCAN+rVV10": 0.24, "rev-vdW-DF2": 0.24, "optB88-vdW": 0.31, "HSE06-D3(BJ)": 0.26, "spread": "0.07 eV (29%)"}, "vibrations": "calculated and estimated", "log10_prefactor_per_second_at_400_C": 13.2}, "log10_rate_of_the_fastest_reaction_per_site_per_second": {"r²SCAN+rVV10": [4.1, 4.1, 4.0], "rev-vdW-DF2": [4.1, 4.1, 3.8], "optB88-vdW": [4.1, 4.1, 4.0], "HSE06-D3(BJ)": [4.1, 4.1, 4.0], "spread": [0.0, 0.0, 0.2]}, "other_reactions": [{"equation": "MoCl₅ → MoCl₄* + Cl*", "doubts": ["Some of these results are doubtful; see the notes after them."], "notes_on_the_results": {"doubts": ["Its top is a constrained structure, and no saddle.", "At 400 °C its product mostly falls back.", "No top was located before its product, and none is given. A constrained structure beyond that product stands in for one in its rates, which would be about the same without it."]}}]}}, "run_times": {"about": "Measured hours of all the calculations that this pair draws on, most of which other records share. A card is a GPU.", "programs": ["dft", "dft", "PET-MAD-S 1.6.0", "simple-dftd3 1.7"], "r²SCAN+rVV10": {"core_hours": 2517.02, "card_hours": 0.45}, "rev-vdW-DF2": {"core_hours": 198.08}, "optB88-vdW": {"core_hours": 188.1}, "HSE06-D3(BJ)": {"core_hours": 100.22, "card_hours": 0.21}, "ωB97M-V": {"core_hours": 150.87, "card_hours": 0.39}, "searches, and other runs": {"core_hours": 568.76, "card_hours": 0.35}}}